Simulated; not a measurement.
{"formula": "Sn4BiSb5", "space_group": "I4/mmm", "property": "Bader charges", "method": {"name": "r²SCAN+rVV10, with Bader's analysis of the density", "program": "our DFT code", "known_error": "In our tests on over 100 crystals, our DFT code's and VASP's mean charges of an element differed by 0.01 e in the median, and by about 0.3 e at most, in perchlorates, where our DFT code's match a calculation with all the electrons."}, "notes": ["Sites are numbered by element in the order of the structure's list, and are given only where an element's atoms differ by 0.05 e or more.", "A Bader charge is not an oxidation state: in a salt it's usually smaller, and in an alloy it also counts how the atoms share the space.", "Our own script averages the atoms' charges, and gives any maximum of the density on a bond between two like atoms of a non-metal or metalloid to those atoms.", "Electrons between the atoms, as in an electride, count as an atom's unless the density has a maximum there.", "The values leave out spin–orbit coupling."], "structure": {"cell": {"a": 4.36, "c": 30.605}, "sites": [["Sn", "4e", 0, 0, 0.2009], ["Sn", "4e", 0, 0, 0.3999], ["Bi", "2a", 0, 0, 0], ["Sb", "2b", 0, 0, 0.5], ["Sb", "4e", 0, 0, 0.1022], ["Sb", "4e", 0, 0, 0.3003]], "relaxed_in": "r²SCAN+rVV10", "starting_structure": "a calculated one from the Alexandria database"}, "values": {"mean_charges_e": {"Sn": 0.36, "Bi": 0.26, "Sb": -0.34}, "charges_of_unlike_sites_e": {"Sb1": -0.28, "Sb2": -0.35, "Sb3": -0.36}, "mean_basin_volumes_Å3": {"Sn": 25.9, "Bi": 28.8, "Sb": 31.7}}, "ground_state": {"method": "r²SCAN+rVV10", "program": "our DFT code", "energy_above_hull_meV_per_atom": 21, "magnetic_order": "none"}, "run_times": {"this_property": ["Our DFT code, r²SCAN+rVV10 single point with Bader charges (10 atoms, 288 k-points): 35 s on 4 vCPUs (AMD EPYC)."]}}